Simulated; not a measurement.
{"formula": "LiEu2(CN2)I3", "space_group": "Fd-3m", "property": "magnetic ordering temperature, exchange couplings and magnons", "method": {"name": "r²SCAN+U (U = 5.4 eV on Eu) linear response, with a classical Monte Carlo", "program": "The DFT code and UppASD 6.0.2", "known_error": "It gave 0.5 to 2.9 times the measured one, and came within a quarter for none."}, "notes": ["These values belong to the calculated collinear order, which may well not be the real one, and another order would have others.", "The spins are turned slightly, with all the electrons free to relax, and the energy is mapped on E = −Σ J e·e over pairs of unit vectors, so a positive J favours parallel spins.", "The model leaves out anisotropy, which can hold a collinear order against a small gain.", "The Curie–Weiss temperature is much rougher than an ordering temperature, and can have the wrong sign where couplings compete.", "A coupling's neighbours are the number of such pairs that an atom of its first site has, on average.", "With the same couplings, quantum spins S would have mean-field and Curie–Weiss temperatures (S + 1)/S times as large as these classical ones.", "The model leaves out the spins' dipolar energy, which matters where they order at a few kelvin.", "With a U the couplings and magnons may still be too strong. Classical spins order too low, which can hide that in the temperature.", "The values leave out spin–orbit coupling.", "The remaining notes are on the crystal's structure and ground state.", "r²SCAN can make the volume of a compound of divalent Eu 5% too small.", "r²SCAN puts europium's filled 4f states too high, so the real gap may be much wider than r²SCAN's.", "With spin–orbit coupling a gap in r²SCAN is usually too narrow, so it needn't be nearer the real one than the gap without.", "r²SCAN can choose the wrong magnetic order, or give one to a crystal that really has none."], "caution": "Some of these results are doubtful; see the notes after them.", "structure": {"origin_choice": 2, "cell": {"a": 15.193}, "sites": [["Li", "16c", 0, 0, 0], ["Eu", "32e", 0.283, 0.283, 0.283], ["C", "16d", 0.5, 0.5, 0.5], ["N", "32e", 0.4532, 0.4532, 0.4532], ["I", "48f", 0.3246, 0.125, 0.125]], "relaxed_in": "r²SCAN", "starting_structure": "a measured one from the Crystallography Open Database"}, "values": {"curie_temperature_K": null, "mean_field_temperature_K": null, "curie_weiss_temperature_K": 5.9, "model_keeps_the_order": false, "magnon_bandwidth_meV": null, "mean_spins_with_what_they_induce_μB": {"Eu": 7.0}, "chief_couplings": [{"pair": "Eu–Eu", "distance_Å": 3.95, "neighbours": 3, "J_meV": 0.48}, {"pair": "Eu–Eu", "distance_Å": 5.46, "neighbours": 6, "J_meV": 0.13}, {"pair": "Eu–Eu", "distance_Å": 6.74, "neighbours": 3, "J_meV": -0.03}, {"pair": "Eu–Eu", "distance_Å": 6.79, "neighbours": 3, "J_meV": -0.21}]}, "ground_state": {"method": "r²SCAN", "program": "dft", "energy_above_hull_meV_per_atom": 0, "magnetic_order": "ferromagnetic"}, "notes_on_the_results": {"notes": ["Europium's couplings are weak, so they can be sensitive to the PAW data, to the U, and to the orbitals on which that acts, which here are orthogonalised pseudo-atomic ones.", "In this calculation it is an insulator.", "All of one atom's couplings add up to: Eu +1.53 meV. The model fades them out between 7 and 14 Å, and each sum is of the faded ones, though the chief couplings are given whole.", "Cooled in UppASD, the model ends in a spiral or canted state, 0.16 meV per spin below this order. That gain is 17.0% of the cooled state's energy. In that state the Eu–Eu pairs at 5.46 Å that are parallel in this order have a mean cosine of +0.53, and the Eu–Eu pairs at 6.79 Å that are parallel in this order have a mean cosine of −0.15.", "In a classical Monte Carlo (UppASD) the cooled state orders at 1.4 K, against 7.2 K in mean field. Since that state isn't the collinear order that was calculated, neither of its temperatures is given as a value. Couplings from small turns may not hold so far from the calculated order, so they suggest only that turning some spins would lower it.", "The response is on a k-mesh of 27 points, with a smearing of 0.05 eV.", "The remaining notes are on the crystal's structure and ground state.", "The competing phase LiI in space group P6_3mc has its ions in tetrahedra, and isn't the usual form, which is rock salt.", "The ground state's band edges weren't searched for again with spin–orbit coupling, so its gap with that may be too wide."]}, "run_times": {"this_property": ["r²SCAN+U single point (36 atoms, 16 k-points, spin-polarised, light settings): 17 s on 4 vCPUs (AMD EPYC).", "r²SCAN+U single point with exchange couplings (36 atoms, 3×3×3 k-mesh, spin-polarised): 4.7 min on 16 vCPUs (Intel Xeon).", "UppASD, classical Heisenberg Monte Carlo temperature scan with the model's ground state (8 spins and 436 couplings per cell, supercells of some thousands of spins): 81 s on 2 vCPUs (AMD EPYC).", "Together these used 80 vCPU-minutes."]}}